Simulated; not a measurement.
{"formula": "BiFe(AsO4)2", "space_group": "I-4m2", "property": "magnetocrystalline anisotropy and orbital moments", "method": {"name": "r²SCAN with spin–orbit coupling, in the projected form, by second variation", "program": "dft", "known_error": "On insulators with first-row d³ or high-spin d⁵ ions in our tests, it missed the measured anisotropy by up to 0.35 meV per magnetic atom. On eight of those in the DFT code, second variation missed by up to 0.13 meV, which was half of that crystal's measured value, and gave the wrong sign for one with a tiny anisotropy. r²SCAN has no unique form for spins that can tilt. On 60 random magnets with small cells, in the DFT code but with older PAW data and coarser k-meshes, the spin–orbit part in its multicollinear form, which we trust less, differed from the projected form's by a median of 21%, and had the other sign for 6. In the projected form, second variation came within 10% of self-consistent runs for 56 of the 58 of those that had both."}, "notes": ["The anisotropy is for 0 K, and includes the dipolar energy. We haven't tested the orbital moments against measurements.", "An element's sites are numbered as they come in the structure.", "The remaining notes are on the crystal's structure and ground state.", "In our tests on oxides, the gap in r²SCAN with a U missed measured ones by 0.5 eV on average, and was about as often too wide as too narrow.", "r²SCAN+U can choose the wrong magnetic order, or give one to a crystal that really has none."], "values": {"anisotropy_constant_MJ_per_m3": 0.043, "anisotropy_energy_meV_per_magnetic_atom": 0.041, "easy_axis": "[110]", "hard_axis": "c", "direction_is_clear_of_the_known_error": false, "orbital_moments_μB": {"spins along [110]": {"Fe": 0.022}, "spins along [1 −1 0]": {"Fe": 0.022}}}, "structure": {"cell": {"a": 7.011, "c": 6.182}, "sites": [["Bi", "2a", 0, 0, 0], ["Fe", "2c", 0, 0.5, 0.25], ["As", "2b", 0, 0, 0.5], ["As", "2d", 0, 0.5, 0.75], ["O", "8i", 0.1908, 0, 0.6696], ["O", "8i", 0.3272, 0, 0.0596]], "relaxed_in": "r²SCAN+U (U = 2.5 eV on Fe)", "starting_structure": "a calculated one from the Alexandria database"}, "ground_state": {"method": "r²SCAN+U", "program": "dft", "energy_above_hull_meV_per_atom": 133, "magnetic_order": "antiferromagnetic"}, "notes_on_the_results": {"notes": ["In the calculated order, spins are opposed in half of the Fe–Fe pairs at 5.84 Å and in none at 6.18 Å. The real crystal's pattern can be another.", "Spin–orbit coupling is added to the collinear state by second variation. In r²SCAN the spin moments within atomic spheres are Fe ±4.09, O1 ±0.04, O2 ±0.08 μB. This calculation leaves out the U, so its moments and gap differ from the ground state's. Without spin–orbit coupling, and on a rough k-mesh, the gap is about 0.5 eV.", "The easiest direction comes out as [110]. Spins along [1 −1 0] cost 0.041 meV per magnetic atom more, and along c, the hardest, 0.074. The barrier between the first two is K = 0.043 MJ/m³. K is less than semilocal functionals usually miss by in an insulator, so which direction is easier isn't settled. The order has less symmetry than the crystal, and this is for the domain whose spins are reversed by the shortest step along [1 −1 1] and kept by that along [111].", "In meV per magnetic atom, the energy along [1 −1 0] less that along [110] is made of −0.008 from spin–orbit coupling in second variation and +0.049 from the dipolar fields between the atoms (without a sample's shape). Half the change in each element's spin–orbit energy is Bi −0.007, Fe +0.002, As −0.001, O −0.002. That splits what two elements cause together equally between them, and would add up to the first part if second order were exact.", "Orbital moments are means over a site's atoms, projected on orthogonalised (Löwdin) atomic orbitals, in second variation, and positive where parallel to the atom's spin.", "The dipolar part is summed over the spin density of the run without spin–orbit coupling. It leaves out each atom's field on itself, taking an atom to be all the points that lie nearest to it.", "In its projected form, r²SCAN sees the spin density only along the direction that is being tested, so a tilt of the spins away from that direction has no exchange field.", "The finest k-mesh has 504 points, with a smearing of 0.05 eV. The directions are compared by their free energies at that smearing. The PAW data and the cutoff, of 594 eV, are the defaults of the DFT code."]}, "run_times": {"this_property": ["r²SCAN single point (24 atoms, 63 k-points, spin-polarised): 70 s on 4 vCPUs (Intel Xeon).", "NumPy and SciPy, dipolar sum over the spin density: 25 s on 4 vCPUs (Intel Xeon).", "r²SCAN single point with force-theorem magnetic anisotropy, continued from the converged state (24 atoms, 63 k-points, 504-point k-mesh for the non-self-consistent bands, spin-polarised): 14 min on 4 vCPUs (Intel Xeon).", "Together these used 61 vCPU-minutes."]}}